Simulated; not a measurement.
{"material": "ZrO2 with Ga on 6.25% of the cation sites and compensating vacancies on 1.56% of the O sites, as a (111) film at -1% biaxial strain", "wanted": "its permittivity, stiffness and piezoelectric constants", "series": ["Fluorite oxides with 2 Ga on cation sites and 1 anion vacancy, in a cell of 32 formula units, as a (111) film at -1% strain: the host changes", "ZrO2 with 2 X on cation sites and 1 anion vacancy, in a cell of 32 formula units, as a (111) film at -1% strain: the element X changes", "ZrO2 with 2 Ga on cation sites and 1 anion vacancy, in a cell of 32 formula units, as a (111) film: the strain changes"], "method": "Plane-wave PAW DFT in our DFT code, at 0 K, in a neutral periodic cell of 32 formula units, Zr30Ga2O63, with a smooth cutoff centred at 570 eV (510 in HSE06). Structures were searched with the learned potential PET-MAD, and relaxed on the forces of r²SCAN+rVV10. The cations are in one fixed quasi-random arrangement. Vacancies and guest anions are on the lowest sites that a search of each stress-free phase found. The search for the tetragonal phase leans against forms in which Hf and Zr lose their eighth bond, so such a form can lie lower. The film is a bulk cell with no surfaces, whose plane is held at this strain from the same composition's stress-free polar phase (positive is tensile). It can stretch and shear out of that plane. The other phases are clamped to that plane, each in the lowest of the orientations that fit it best. One that wasn't found may last in an orientation that fits less well. Values in r²SCAN, PBEsol and LDA are each relaxed again in that functional, on its own lattice. Gaps are between the last filled and the first empty level on four k-points that include Γ, after a search for lower electronic states, and HSE06's are on the r²SCAN+rVV10 structures. Optical permittivities and Born charges are by perturbation theory, on k-points that our DFT code refines. The ions' harmonic response, the stiffness and the Berry phases are by finite differences on the k-point (¼, ¼, ¼).", "definitions": "Permittivities are relative and at fixed strain, stiffnesses are at fixed field, and piezoelectric constants are the proper ones. All are those of one domain, with no part from moving walls, hopping defects or a change of phase. Axes 1, 2 and 3 are x, y and z, which lie along or near each cell's a, b and c. In the polar phase a is the long axis, and c points along the polarisation as counted from the fluorite structure. The tetragonal phase has a cell like the fluorite's, and its fourfold axis is that of its largest shift, which is usually a. d33f is along the normal of the film, with the plane across it clamped. A mean is a third of the trace. Stiffnesses are the slopes of the stress in the strained state, and C13 is that of σ3. The effective polar frequency is that at which one vibration with all the Born charges' strength would give the ions' part of the permittivity. The shifts are means along axis 3, for a field or a strain along it, and linearity is tested only there. Coordinations are Hoppe's effective ones.", "known_errors": ["Mean errors of r²SCAN+rVV10 against measurements at room temperature, with marks that were set beforehand: monoclinic and polar fluorites' static permittivity, 17% on 4 values (mark 25%); bulk yttria-stabilised zirconia's static permittivity, 21% on 4 values (mark 20%) and 44% on 1 change with doping, which misses; doped tetragonal and cubic films' static permittivity, 41% on 6 values (mark 25%), which misses; yttria-stabilised zirconia's optical permittivity, 9% on 1 value (mark 10%).", "For HfO2 and its alloys alone, the sizes were off by these amounts: static permittivity −31 to +145% (8 values).", "For ZrO2 and its alloys alone, the sizes were off by these amounts: static permittivity −11 to +27% (6 values); optical permittivity +9% (1 value).", "Laboratories differ by up to about half on these permittivities. Stiffnesses, piezoelectric constants, strained films and uncompensated vacancies weren't checked against measurements.", "Against denser k-meshes, in one or two doped cells, the semilocal permittivities, stiffnesses and e33 moved by 0.2% at most, and the shears' e by under 2%, but the one k-point splits tetragonal HfO2's two equal principal values by up to 6%.", "In 16 polar cells VASP, along our DFT code's patterns of shifts, differed on average by 2.9% in the ions' part of ε33, 3.7% in e33 and 0.6% in C33.", "In 3 doped hafnias, the standard deviation between two or three quasi-random arrangements was 0 to 2% in the monoclinic phase's mean static permittivity, 1 to 5% in the polar one's, 18 to 39% in the tetragonal one's and 7 to 43% in e33.", "In 5 doped zirconias, the standard deviation between two or three quasi-random arrangements was 0 to 1% in the monoclinic phase's mean static permittivity, 1 to 10% in the polar one's, 2 to 7% in the tetragonal one's and 3 to 32% in e33."], "doubts": ["Some of these results are doubtful; see the notes after them."], "phases": {"polar orthorhombic (Pca2₁)": {"mean_static_permittivity": {"r²SCAN+rVV10": 32.1, "r²SCAN": 31.8, "PBEsol": 31.9, "LDA": 38.7}, "static_permittivity_normal_to_the_film": {"r²SCAN+rVV10": 31.3, "r²SCAN": 30.3, "PBEsol": 31.4, "LDA": 34.2}, "static_permittivity_11_22_33": {"r²SCAN+rVV10": [20.5, 30.7, 45.0], "r²SCAN": [20.6, 31.8, 43.0], "PBEsol": [21.7, 32.1, 41.8], "LDA": [21.1, 32.3, 62.8]}, "mean_optical_permittivity": {"r²SCAN+rVV10": 4.97, "r²SCAN": 4.94, "PBEsol": 5.42, "LDA": 5.4}, "e33_C_per_m2": {"r²SCAN+rVV10": -1.68, "r²SCAN": -1.17, "PBEsol": -1.48, "LDA": -1.89}, "e31_C_per_m2": {"r²SCAN+rVV10": -0.32, "r²SCAN": -0.65, "PBEsol": -0.46, "LDA": 2.2}, "e32_C_per_m2": {"r²SCAN+rVV10": -2.3, "r²SCAN": -2.01, "PBEsol": -2.01, "LDA": -2.59}, "e15_C_per_m2": {"r²SCAN+rVV10": -0.11, "r²SCAN": -0.1, "PBEsol": -0.13, "LDA": 0.01}, "e24_C_per_m2": {"r²SCAN+rVV10": 1.29, "r²SCAN": 1.41, "PBEsol": 1.28, "LDA": 1.83}, "d33f_pm_per_V": {"r²SCAN+rVV10": -10.91, "r²SCAN": -9.16, "PBEsol": -9.02, "LDA": -13.65}, "C11_C22_C33_GPa": {"r²SCAN+rVV10": [336, 394, 399], "r²SCAN": [314, 391, 400], "PBEsol": [328, 380, 384], "LDA": [340, 404, 410]}, "C23_C13_C12_GPa": {"r²SCAN+rVV10": [135, 119, 139], "r²SCAN": [136, 108, 128], "PBEsol": [133, 118, 137], "LDA": [143, 139, 161]}, "C44_C55_C66_GPa": {"r²SCAN+rVV10": [54, 51, 69], "r²SCAN": [50, 50, 61], "PBEsol": [51, 52, 66], "LDA": [38, 55, 57]}, "gap_eV": {"r²SCAN+rVV10": 4.09, "r²SCAN": 4.11, "PBEsol": 3.64, "LDA": 3.66, "HSE06": 5.22}, "lattice_constants_A": {"r²SCAN+rVV10": [5.252, 5.045, 5.07], "r²SCAN": [5.273, 5.057, 5.084], "PBEsol": [5.238, 5.034, 5.06], "LDA": [5.184, 5.004, 5.023]}, "what_explains_them_in_r²SCAN+rVV10": {"angles_deg": [89.0, 89.0, 89.0], "volume_per_cation_site_A3": 33.57, "density_g_per_cm3": 6.004, "by_element": {"Ga": {"coordination": 4.3, "bond_A": 1.908, "bader_charge_e": 2.0, "mean_born_charge_e": 3.44, "shift_against_O_pm_per_MV_per_cm": 1.51, "shift_against_O_pm_per_percent_of_strain": -1.45}, "Zr": {"coordination": 6.5, "bond_A": 2.133, "bader_charge_e": 2.69, "mean_born_charge_e": 5.34, "shift_against_O_pm_per_MV_per_cm": 1.95, "shift_against_O_pm_per_percent_of_strain": -1.2}, "O": {"coordination": 3.2, "bond_A": 2.119, "bader_charge_e": -1.34, "mean_born_charge_e": -2.65}}, "mean_stress_in_the_plane_GPa": -2.5, "anions'_mean_polar_shift_A": 0.197, "vacancies'_and_guest_anions'_sites": [{"what": "anion vacancy", "bonded_sites": ["Ga", "Zr", "Zr"], "nearest_dopant_A": 2.1}], "effective_polar_frequency_per_cm": 259, "ions'_part_of_the_permittivity_33": {"linear": 40.0, "between fields of ±1 MV/cm": 42.3}, "with_the_ions_clamped": {"e33_C_per_m2": 0.53, "C33_GPa": 451}, "ions'_part_of_e33_C_per_m2": {"linear": -2.21, "between strains of ±0.5%": -2.28}}}, "tetragonal (P4₂/nmc)": {"orientation": "It has its fourfold axis at about 55° to the film's normal.", "mean_static_permittivity": {"r²SCAN+rVV10": 43.5, "r²SCAN": 61.2, "PBEsol": 46.1, "LDA": 36.4}, "static_permittivity_normal_to_the_film": {"r²SCAN+rVV10": 52.8, "r²SCAN": 85.3, "PBEsol": 55.6, "LDA": 41.0}, "static_permittivity's_principal_values": {"r²SCAN+rVV10": [19.0, 43.1, 68.4], "r²SCAN": [18.9, 47.8, 116.9], "PBEsol": [20.4, 45.9, 72.0], "LDA": [21.0, 38.1, 50.1]}, "mean_optical_permittivity": {"r²SCAN+rVV10": 5.01, "r²SCAN": 4.98, "PBEsol": 5.48, "LDA": 5.49}, "gap_eV": {"r²SCAN+rVV10": 4.34, "r²SCAN": 4.32, "PBEsol": 3.9, "LDA": 3.99, "HSE06": 5.47}, "lattice_constants_A": {"r²SCAN+rVV10": [5.204, 5.061, 5.069], "r²SCAN": [5.234, 5.075, 5.082], "PBEsol": [5.182, 5.05, 5.058], "LDA": [5.112, 5.01, 5.02]}, "share_of_Hf_and_Zr_with_eight_bonds_of_those_that_vacancies_allow": {"r²SCAN+rVV10": 0.95, "r²SCAN": 0.88, "PBEsol": 0.99, "LDA": 1.0}, "what_explains_them_in_r²SCAN+rVV10": {"angles_deg": [88.9, 89.6, 89.4], "volume_per_cation_site_A3": 33.36, "density_g_per_cm3": 6.041, "by_element": {"Ga": {"coordination": 4.0, "bond_A": 1.887, "bader_charge_e": 1.99, "mean_born_charge_e": 3.34, "shift_against_O_pm_per_MV_per_cm": 1.62}, "Zr": {"coordination": 6.5, "bond_A": 2.146, "bader_charge_e": 2.69, "mean_born_charge_e": 5.38, "shift_against_O_pm_per_MV_per_cm": 2.11}, "O": {"coordination": 3.2, "bond_A": 2.127, "bader_charge_e": -1.34, "mean_born_charge_e": -2.67}}, "mean_stress_in_the_plane_GPa": -0.5, "anions'_mean_tetragonal_shift_along_a_b_c_A": [0.28, 0.0, 0.05], "vacancies'_and_guest_anions'_sites": [{"what": "anion vacancy", "bonded_sites": ["Ga", "Zr", "Zr", "Zr"], "nearest_dopant_A": 2.4}], "effective_polar_frequency_per_cm": 218, "ions'_part_of_the_permittivity_33": {"linear": 51.1, "between fields of ±1 MV/cm": 51.3}}}, "monoclinic (P2₁/c)": {"not_found": "It relaxed to a structure nearer to the tetragonal phase. It ended 0.32 Å rms from the pure tetragonal phase, with 1 atom over 0.7 Å from its sites, and 49% of the way to the monoclinic phase."}}, "changes": {"from": "ZrO2 with Ga on 6.25% of the cation sites and compensating vacancies on 1.56% of the O sites, as a (111) film at 0% biaxial strain", "the polar phase's static permittivity normal to the film": {"r²SCAN+rVV10": 1.5, "r²SCAN": -0.2, "PBEsol": 0.5, "LDA": 4.4, "methods_agree_on_the_sign": "too close to tell"}, "the polar phase's e33, in C/m²": {"r²SCAN+rVV10": -0.27, "r²SCAN": 0.04, "PBEsol": -0.17, "LDA": -0.41, "methods_agree_on_the_sign": "no"}, "the polar phase's d33 with its plane clamped, in pm/V": {"r²SCAN+rVV10": -7.12, "r²SCAN": -4.48, "PBEsol": -5.58, "LDA": -11.59, "methods_agree_on_the_sign": "yes"}, "the tetragonal phase's static permittivity normal to the film, with its fourfold axis at about 55° to the film's normal": {"r²SCAN+rVV10": 12.0, "r²SCAN": 40.7, "PBEsol": 12.1, "LDA": 4.9, "methods_agree_on_the_sign": "yes"}}, "r²SCAN+rVV10_structure_of_the_polar_phase": {"cell_A": [[10.503, 0.089, 0.084], [0.086, 10.09, 0.084], [0.086, 0.089, 10.139]], "fractional_positions": {"Ga": "0.9999 0.0070 0.9961; 0.7597 0.4957 0.7310", "Zr": "0.9860 0.9969 0.5008; 0.0106 0.7679 0.7591; 0.0152 0.7668 0.2467; 0.9820 0.4981 0.0026; 0.9888 0.4989 0.5005; 0.0041 0.2605 0.7552; 0.0186 0.2546 0.2544; 0.7535 0.9884 0.7487; 0.7561 0.9872 0.2507; 0.7433 0.7350 0.9727; 0.7367 0.7540 0.4999; 0.7648 0.4883 0.2546; 0.7385 0.2654 0.9817; 0.7392 0.2613 0.5083; 0.5010 0.9914 0.0007; 0.4861 0.9928 0.5010; 0.5069 0.7493 0.7476; 0.5210 0.7517 0.2462; 0.4832 0.4884 0.0038; 0.4845 0.4931 0.5025; 0.5062 0.2554 0.7520; 0.5242 0.2560 0.2561; 0.2618 0.9928 0.7555; 0.2695 0.9931 0.2493; 0.2388 0.7552 0.0022; 0.2319 0.7603 0.5026; 0.2561 0.4936 0.7521; 0.2640 0.4898 0.2555; 0.2333 0.2527 0.0036; 0.2346 0.2584 0.5061", "O": "0.8580 0.8728 0.8708; 0.8848 0.8597 0.6208; 0.8600 0.8559 0.3698; 0.9078 0.9123 0.1247; 0.9154 0.6269 0.8579; 0.8204 0.5940 0.5838; 0.9299 0.5975 0.3299; 0.8232 0.5979 0.0934; 0.8463 0.3883 0.8593; 0.8896 0.3577 0.6178; 0.8665 0.3574 0.3723; 0.8875 0.3415 0.1139; 0.9053 0.1309 0.8892; 0.8289 0.1039 0.5995; 0.9232 0.0972 0.3305; 0.6086 0.8756 0.8692; 0.6354 0.8909 0.6208; 0.6136 0.8902 0.3689; 0.6578 0.8723 0.1174; 0.6718 0.6353 0.8162; 0.5649 0.6592 0.5698; 0.6797 0.6492 0.3322; 0.5727 0.6475 0.0716; 0.5968 0.3697 0.8868; 0.6375 0.3951 0.6357; 0.6156 0.3886 0.3808; 0.6405 0.3866 0.1273; 0.6651 0.1413 0.8384; 0.5732 0.1546 0.5827; 0.6833 0.1512 0.3431; 0.6188 0.1282 0.0995; 0.3612 0.8555 0.8741; 0.3837 0.8577 0.6241; 0.3642 0.8559 0.3740; 0.4042 0.8605 0.1215; 0.4224 0.5894 0.8280; 0.3182 0.5944 0.5781; 0.4313 0.5888 0.3231; 0.3189 0.5908 0.0814; 0.3516 0.3574 0.8755; 0.3836 0.3588 0.6265; 0.3664 0.3547 0.3785; 0.3911 0.3503 0.1275; 0.4253 0.0917 0.8328; 0.3241 0.0960 0.5824; 0.4343 0.0931 0.3276; 0.3382 0.0978 0.0794; 0.1072 0.9027 0.8866; 0.1354 0.8953 0.6303; 0.1110 0.8922 0.3789; 0.1596 0.8758 0.1375; 0.1736 0.6593 0.8311; 0.0679 0.6567 0.5883; 0.1766 0.6526 0.3350; 0.0684 0.6563 0.0816; 0.1008 0.3928 0.8755; 0.1341 0.3915 0.6283; 0.1156 0.3892 0.3774; 0.1377 0.3886 0.1268; 0.1714 0.1567 0.8306; 0.0698 0.1534 0.5868; 0.1804 0.1515 0.3372; 0.0809 0.1393 0.0912"}}, "notes_on_the_results": {"doubts": ["In every method the polar cell lies 29 to 33% of the way from the pure phase to the tetragonal phase, so its piezoelectric constants can be far from an undistorted one's.", "The methods disagree widely on the polar phase's e33, in C/m²: from -1.89 to -1.17.", "The methods disagree widely on the tetragonal phase's mean static permittivity: from 36.4 to 61.2."]}, "run_times": ["one phase's search with PET-MAD, and its r²SCAN+rVV10 relaxations in our DFT code, 3 runs (95 atoms): 657 to 851 s each on 4 vCPUs (AMD EPYC).", "one phase's search with PET-MAD, and its r²SCAN+rVV10 relaxations in our DFT code, 3 runs (95 atoms): 830 to 1,547 s each on 8 vCPUs (AMD EPYC).", "one phase's r²SCAN+rVV10 relaxations in our DFT code as a clamped film, with starts and steps from PET-MAD, 3 runs (95 atoms): 360 to 706 s each on 8 vCPUs (Intel Xeon).", "r²SCAN+rVV10 relaxations and responses to fields and strains, for 2 phases, in our DFT code (95 atoms): 2,300 s on 16 vCPUs (Intel Xeon).", "the phases relaxed again in r²SCAN, in our DFT code, with steps from PET-MAD (95 atoms): 211 s on 8 vCPUs (Intel Xeon).", "r²SCAN relaxations and responses to fields and strains, for 2 phases, in our DFT code (95 atoms): 1,096 s on 16 vCPUs (AMD EPYC).", "the phases relaxed again in PBEsol, in our DFT code, with steps from PET-MAD (95 atoms): 812 s on 8 vCPUs (Intel Xeon).", "PBEsol relaxations and responses to fields and strains, for 2 phases, in our DFT code (95 atoms): 600 s on 16 vCPUs (AMD EPYC).", "the phases relaxed again in LDA, in our DFT code, with steps from PET-MAD (95 atoms): 519 s on 8 vCPUs (Intel Xeon).", "LDA relaxations and responses to fields and strains, for 2 phases, in our DFT code (95 atoms): 643 s on 16 vCPUs (AMD EPYC).", "HSE06 single points in our DFT code, with a search for lower electronic states (95 atoms): 512 s on 16 vCPUs (AMD EPYC)."]}